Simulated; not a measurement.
{"formula": "NbNiTe5", "space_group": "Cmcm", "property": "surface energy and work function", "of": {"face": "(0 1 0)", "termination": "Te, with 4 Te at 0.91 Å beneath it as cut"}, "method": {"name": "r²SCAN+rVV10 on a slab", "program": "dft", "known_error": "In our r²SCAN tests, work functions were 0.2 eV too low on average and up to 0.7 (37 faces of 16 crystals), and five elements' mean surface energies within 21% of measurement; compounds' are untested."}, "notes": ["The surface stress is rough: in our test on one face of a metal, it went from 0.8 to 1.9 N/m with the mesh and the thickness.", "Layers, chains or molecules can stay where the learned potential left them, with forces under the limit, so the outer atoms' moves are unsure.", "The cut breaks no bond between nearest neighbours.", "The slab is bare and stoichiometric. A learned potential (PET-OMat) chose its cut and starting positions, from which r²SCAN+rVV10 relaxed it. A reconstruction may have been missed, and no other thickness was tried.", "The values leave out spin–orbit coupling."], "values": {"surface_energy_J_per_m2": 0.2, "cleavage_energy_meV_per_A2": 24.8, "work_function_eV": 4.9, "tensile_surface_stress_averaged_over_directions_N_per_m": 0.1, "outer_atoms_move_out_from_slab_middle_A": {"Te": -0.01}}, "structure": {"cell": {"a": 3.683, "b": 13.386, "c": 15.109}, "sites": [["Ni", "4a", 0, 0, 0], ["Nb", "4c", 0, 0.4891, 0.25], ["Te", "4c", 0, 0.8293, 0.25], ["Te", "8f", 0, 0.1006, 0.1441], ["Te", "8f", 0, 0.3957, 0.0743]], "relaxed_in": "r²SCAN+rVV10", "starting_structure": "a calculated one from the Materials Project", "slab": {"atoms": 28, "thickness_A": 13.4, "surface_cell": {"a": 3.68, "b": 15.11, "gamma": 90.0}}}, "ground_state": {"method": "r²SCAN+rVV10", "program": "dft", "energy_above_hull_meV_per_atom": 0, "magnetic_order": "none"}, "run_times": {"this_property": ["The learned potential PET-OMat, first guess at the structure, which DFT may not use (14 atoms): 12 s on 4 vCPUs (AMD EPYC).", "The learned potential PET-OMat, screening and relaxations of candidate slabs, 3 runs (at most 112 atoms): from 2.4 min (1 face) to 9.2 min (14 faces) on 16 vCPUs (AMD EPYC), summing to 16 min.", "r²SCAN+rVV10 relaxation in a fixed cell, 4 runs (cell with vacuum): from 30 s (28 atoms, 30 k-points, 4 steps) to 5.1 min (56 atoms, 20 k-points, 8 steps) on 16 vCPUs (AMD EPYC), summing to 10 min.", "r²SCAN+rVV10 single point, 4 runs (cell with vacuum): from 36 s (28 atoms, 60 k-points) to 3.1 min (56 atoms, 30 k-points) on 16 vCPUs (AMD EPYC), summing to 7.5 min.", "r²SCAN+rVV10 single point, 3 runs (14 atoms): from 2.0 min (600 k-points) to 6.8 min (660 k-points) on 4 vCPUs, summing to 12 min.", "r²SCAN+rVV10 single point (56 atoms, 30 k-points, cell with vacuum): 3.4 min on 16 vCPUs (Intel Xeon).", "r²SCAN+rVV10 relaxation in a fixed cell (56 atoms, 20 k-points, cell with vacuum, 8 steps): 8.6 min on 16 vCPUs (Intel Xeon).", "Together these used 13 vCPU-hours.", "These runs were for 5 cuts of its faces together."]}}